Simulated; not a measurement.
{"formula": "Nb2RhPt", "space_group": "I4/mmm", "property": "surface energy and work function", "of": {"face": "(1 1 2)", "termination": "Nb2RhPt, with Nb2RhPt at 2.30 Å beneath it as cut"}, "method": {"name": "r²SCAN on a slab", "program": "dft", "known_error": "In our r²SCAN tests, work functions were 0.2 eV too low on average and up to 0.7 (37 faces of 16 crystals), and five elements' mean surface energies within 21% of measurement; compounds' are untested."}, "notes": ["The surface stress is rough: in our test on one face of a metal, it went from 0.8 to 1.9 N/m with the mesh and the thickness.", "The cut breaks 14.5 Nb–Pt (2.82 Å), 14.5 Nb–Rh (2.82 Å), 7.3 Nb–Nb (2.82 Å) and 7.3 Rh–Pt (2.82 Å) bonds per nm², for the two new faces together.", "The slab is bare and stoichiometric. A learned potential (PET-OMat) chose its cut and starting positions, from which r²SCAN relaxed it. A reconstruction may have been missed, and no other thickness was tried.", "The values leave out spin–orbit coupling."], "structure": {"cell": {"a": 3.987, "c": 7.99}, "sites": [["Nb", "4d", 0, 0.5, 0.25], ["Rh", "2a", 0, 0, 0], ["Pt", "2b", 0, 0, 0.5]], "relaxed_in": "r²SCAN", "starting_structure": "a calculated one from the Alexandria database", "slab": {"atoms": 28, "thickness_A": 16.1, "surface_cell": {"a": 4.89, "b": 5.64, "gamma": 90.0}}}, "values": {"surface_energy_J_per_m2": 2.4, "work_function_eV": 4.68, "tensile_surface_stress_averaged_over_directions_N_per_m": 2.4, "outer_atoms_move_out_from_slab_middle_A": {"Nb": -0.07, "Rh": -0.09, "Pt": -0.04}}, "ground_state": {"method": "r²SCAN", "program": "dft", "energy_above_hull_meV_per_atom": 0, "magnetic_order": "none"}, "run_times": {"this_property": ["The learned potential PET-OMat, first guess at the structure, which DFT may not use (4 atoms): 12 s on 4 vCPUs (Intel Xeon).", "The learned potential PET-OMat, screening and relaxations of candidate slabs, 3 runs (at most 112 atoms): from 27 s (1 face) to 85 s (13 faces) on 16 vCPUs (Intel Xeon), summing to 2.4 min.", "r²SCAN relaxation in a fixed cell, 5 runs (cell with vacuum): from 13 s (16 atoms, 100 k-points, 4 steps) to 58 s (32 atoms, 40 k-points, 5 steps) on 16 vCPUs (AMD EPYC), summing to 2.6 min.", "r²SCAN single point, 6 runs: from 17 s (8 atoms, 1,700 k-points) to 54 s (32 atoms, 96 k-points, cell with vacuum) on 16 vCPUs, summing to 3.5 min.", "r²SCAN single point, 4 runs: from 41 s (4 atoms, 3,724 k-points) to 2.5 min (4 atoms, 3,480 k-points) on 4 vCPUs (Intel Xeon), summing to 5.8 min.", "Together these used 2.7 vCPU-hours.", "These runs were for 5 cuts of its faces together."]}}